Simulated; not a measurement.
{"formula": "Hf2N2S", "space_group": "Immm", "property": "band gap", "method": {"name": "HSE06, without phonons or spin–orbit coupling, but for the values that name the coupling", "program": "dft", "known_error": "In our tests on 150 semiconductors to which it gave 1 to 4 eV, HSE06 missed the measured gap by 0.3 eV on average, and was up to about 1 eV too narrow in ionic ones."}, "notes": ["The change that spin–orbit coupling makes to the gap is from HSE06 made self-consistent with it.", "The remaining notes are on the crystal's structure and ground state.", "A real form can lie above another if it is made at high pressure or temperature. DFT can also misrank two forms, as r²SCAN puts rutile above anatase, and hcp Co above bcc."], "caution": "The crystal's structure or ground state is in some doubt; see the notes after the results.", "structure": {"cell": {"a": 3.504, "b": 4.13, "c": 11.454}, "sites": [["Hf", "4i", 0, 0, 0.174], ["N", "4j", 0.5, 0, 0.2786], ["S", "2b", 0, 0.5, 0.5]], "relaxed_in": "r²SCAN", "starting_structure": "a calculated one from the Materials Project"}, "values": {"band_gap_eV": 3.2, "gap_type": "direct", "valence_top_at": "Γ", "conduction_bottom_at": "Γ", "least_direct_gap_eV": 3.2, "band_gap_with_spin_orbit_eV": 3.2, "least_direct_gap_with_spin_orbit_eV": 3.2}, "ground_state": {"method": "r²SCAN", "program": "dft", "energy_above_hull_meV_per_atom": 44, "band_gap_eV": 2.48, "band_gap_with_spin_orbit_eV": 2.48, "magnetic_order": "none"}, "notes_on_the_results": {"notes": ["The remaining notes are on the crystal's structure and ground state.", "The crystal lies 44 meV per atom above another structure of this formula, one built by analogy with a form of Zr₂N₂S, in space group P6_3/mmc."]}, "run_times": {"this_property": ["HSE06 single point with band energies (5 atoms, 144 k-points, bands at 3 k-points): 9 s on 16 vCPUs (AMD EPYC).", "HSE06 single point (5 atoms, 48 k-points): 5 s on 16 vCPUs (Intel Xeon).", "HSE06+SOC single point (5 atoms, 48 k-points): 75 s on 16 vCPUs (AMD EPYC).", "Together these used 24 vCPU-minutes."]}}